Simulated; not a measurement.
{"formula": "BaMnF4", "space_group": "I4_1/amd", "property": "band gap", "method": {"name": "HSE06, without phonons or spin–orbit coupling", "program": "dft"}, "notes": ["Excitations within a partly filled d shell can absorb light far below this gap.", "Coordinates of k are in the reciprocal axes of the conventional cell.", "The remaining notes are on the crystal's structure and ground state.", "r²SCAN+U can choose the wrong magnetic order, or give one to a crystal that really has none."], "caution": "The crystal's structure or ground state is in some doubt; see the notes after the results.", "values": {"band_gap_eV": 5.14, "gap_type": "indirect, but nearly direct", "valence_top_at": "zone-boundary point k = (1, 0, 0)", "conduction_bottom_at": "Γ", "least_direct_gap_eV": 5.15, "least_direct_gap_at": "Γ", "sizes_of_the_largest_moments_within_atomic_spheres_μB": {"Mn": 4.08}}, "measured": ["Measured on BaMnF4 (phase not stated): ordered moment 4.8 μB (for Mn, 4.7 K).", "Measured on BaMnF4 (phase not stated): ordered moment 4.8 μB (for Mn, low-temperature antiferromagnetic phase, moment in ab plane 9 degrees from b).", "Measured on BaMnF4 (Cmc21): ordered moment 4.8 μB (for Mn, neutron diffraction)."], "structure": {"origin_choice": 2, "cell": {"a": 8.02, "c": 7.469}, "sites": [["Ba", "4a", 0, 0.75, 0.125], ["Mn", "4b", 0, 0.25, 0.375], ["F", "16h", 0, 0.0729, 0.1877]], "relaxed_in": "r²SCAN+U (U = 1.7 eV on Mn)", "starting_structure": "a calculated one from the Alexandria database"}, "ground_state": {"method": "r²SCAN+U", "program": "dft", "energy_above_hull_meV_per_atom": 103, "band_gap_eV": 4.06, "magnetic_order": "antiferromagnetic", "kind_of_order_is_decided_in_this_method": false}, "notes_on_the_results": {"notes": ["The remaining notes are on the crystal's structure and ground state.", "The crystal lies 103 meV per atom above another structure of this formula, a measured one (COD 2104461) in space group Cmc2_1.", "The magnetic order is undecided, since the lowest states are too close to rank with confidence.", "The gap depends on the order: in r²SCAN+U and on the same k-points, another state, with a net moment of 5.0 μB per formula unit, has a gap that is 0.26 eV narrower."], "on_the_method": {"known_error": "We have no test on such salts of divalent manganese, and in our tests on ten ionic halides without moments, to which it gave 4 to 6 eV, HSE06 was 1.1 to 2.6 eV narrower than the measured band gap."}}, "run_times": {"this_property": ["HSE06 single point with band energies (12 atoms, 3×3×3 k-mesh, bands at 4 k-points, spin-polarised): 32 s on 16 vCPUs (AMD EPYC)."]}}